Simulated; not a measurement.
{"formula": "TiCoCu", "space_group": "Cmcm", "property": "orbital make-up of the electronic states", "method": {"name": "r²SCAN, with Löwdin's projections of the states", "program": "our DFT code", "known_error": "In our tests on 61 crystals, our DFT code and VASP agreed within 0.05 eV on a centre and 1 point on a share nine times in ten, but another choice of orbitals often changes a share by 10 to 60% of itself, and typically moves a centre by 0.1 eV, or by 0.3 for an early metal's d and 0.7 for a metal's p."}, "notes": ["Our DFT code projects the states on free atoms' orbitals, made orthogonal by Löwdin's method, and our own script averages over energy, so counts and shares are approximate.", "A shell's centre is the mean energy of the middle 80% of its filled states, over all its element's atoms, and its marks are the means around their 10% and 90% points. Its count includes its share of the bonds, so a formally empty shell has one too.", "Energies are from the Fermi level, and states are counted down to −12 eV, or −17 for Ti 3d. A shell may have gaps between its marks, so its centre is a mean and needn't be a level. Weight in a distant band can pull a mark far out, and the centre too.", "Densities of states are of both spins, and are converged to about 5%, except beside narrow peaks and in dips. Those at the Fermi level are averaged over about 0.1 eV, so beside a steep edge they take in its tail.", "The rest of the states lies in shells that aren't named, such as most elements' outer s, or in no orbital, as between the atoms. Most metals' empty p shells aren't projected on, so their neighbours' counts and shares take in part of that weight.", "The remaining notes are on the crystal's structure and ground state.", "r²SCAN puts the magnetic metals Cr, Fe and Co too low in energy beside many of their compounds, so one that has been made can seem unstable, most of all where that element is among its competing phases."], "caution": "The crystal's structure or ground state is in some doubt; see the notes after the results.", "values": {"filled_shells": {"Ti 3d": {"electrons_per_atom": 2.9, "centre_eV": -2.04, "lower_mark_eV": -4.4, "upper_mark_eV": -0.4}, "Co 3d": {"electrons_per_atom": 8.0, "centre_eV": -1.71, "lower_mark_eV": -3.6, "upper_mark_eV": -0.8}, "Cu 3d": {"electrons_per_atom": 9.7, "centre_eV": -3.47, "lower_mark_eV": -4.5, "upper_mark_eV": -1.8}}, "states_at_the_fermi_level_per_eV_per_atom": 0.76, "mean_states_per_eV_per_atom_in_ranges_from_the_fermi_level": {"−1.5 to 0 eV": 1.38, "−0.3 to 0 eV": 0.69, "0 to 0.3 eV": 0.87, "0 to 1.5 eV": 0.76}, "shares_at_the_fermi_level_percent": {"Ti 3d": 46, "Co 3d": 26, "Cu 3d": 8, "the rest": 20}, "states_at_the_fermi_level_per_eV_per_atom_of_its_element": {"Ti 3d": 1.05, "Co 3d": 0.59, "Cu 3d": 0.19}}, "structure": {"cell": {"a": 3.969, "b": 8.06, "c": 4.726}, "sites": [["Ti", "4c", 0, 0.2999, 0.25], ["Co", "4c", 0, 0.6095, 0.25], ["Cu", "4a", 0, 0, 0]], "relaxed_in": "r²SCAN", "starting_structure": "a guess, made by putting other elements into a known structure and scaling its cell"}, "ground_state": {"method": "r²SCAN", "program": "our DFT code", "energy_above_hull_meV_per_atom": 164, "magnetic_order": "none"}, "notes_on_the_results": {"notes": ["Within 1.5 eV of the Fermi level the density of states, per eV and atom and averaged over about 0.1 eV, is highest (2.85) at −1.35 eV. It stays above half of that from −1.88 to −0.98 eV, which reaches beyond those 1.5 eV. Within 1.5 eV of the Fermi level it is lowest (0.54) at +0.40 eV.", "The remaining notes are on the crystal's structure and ground state.", "Another structure of this formula, one from Alexandria in space group Cmcm too but with its atoms arranged differently, lies 100 meV per atom below the crystal."]}, "run_times": {"this_property": ["Our DFT code, r²SCAN single point with density of states (6 atoms, 800 k-points, 4,536-point k-mesh for the density of states): 37 s on 16 vCPUs (Intel Xeon)."]}}